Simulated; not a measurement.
{"formula": "La4GaSbN", "space_group": "Cmcm", "property": "Mössbauer parameters", "of": {"nucleus": "121Sb"}, "method": {"name": "r²SCAN+rVV10", "program": "dft", "known_error": "In our tests its isomer shifts missed 16 measured ones by 0.5 mm/s on average, and its quadrupole couplings missed 83 measured ones of various elements, three of them Sb's, by 10% in the median."}, "notes": ["The parameters are for atoms at rest. Velocities are for the γ ray of 37.13 keV. The coupling is eQVzz, for the ground level's tabulated quadrupole moment Q of −543 mb (Stone, IAEA, INDC(NDS)-0833, 2021).", "The isomer shift is against InSb, from the density at the nucleus by a straight line that is fitted to the measured shifts of 16 sites. In our tests that line put InSb itself at +0.47 mm/s, and not at zero. How well it ranks similar crystals hasn't been tested.", "Spin–orbit coupling is left out, which can move the gradients at and beside Sb. In our tests it moved some heavy elements' by next to nothing, and Bi's in Bi₂Se₃ by over half."], "caution": "The crystal's structure or ground state is in some doubt; see the notes after the results.", "structure": {"cell": {"a": 6.962, "b": 16.434, "c": 6.996}, "sites": [["La", "4c", 0, 0.0778, 0.25], ["La", "4c", 0, 0.4132, 0.25], ["La", "8d", 0.25, 0.25, 0], ["Ga", "4c", 0, 0.8837, 0.25], ["Sb", "4c", 0, 0.6081, 0.25], ["N", "4c", 0, 0.2365, 0.25]], "relaxed_in": "r²SCAN+rVV10", "starting_structure": "a calculated one from the Alexandria database"}, "values": {"sites": {"Sb": {"isomer_shift_mm_per_s": 1.44, "quadrupole_coupling_mm_per_s": 4.11, "Vzz_1e21_V_per_m2": -9.38, "asymmetry": 0.33, "Vzz_axis": "along b (towards a neighbouring La)"}}}, "ground_state": {"method": "r²SCAN+rVV10", "program": "dft", "energy_above_hull_meV_per_atom": 70, "magnetic_order": "none"}, "notes_on_the_results": {"notes": ["By Löwdin's projections, Sb's valence shell holds 1.52 s and 3.84 p electrons, of which the p orbital along the axis of Vzz holds 1.30 electrons, and the two across it 1.27 each on average. These counts move charge from anions to cations, so they compare only between sites with like neighbours, and to about 0.03 electron. In our tests an imbalance of under 0.2 electron followed the gradient poorly. In a few test crystals an s electron was worth about −19 mm/s of shift, and a p electron +1.", "The remaining notes are on the crystal's structure and ground state.", "Started from a learned potential's guess instead, DFT relaxes the crystal into another form, with space group Cmcm and 28.89 Å³ per atom, which is 7 meV per atom lower, and which the energy above the hull doesn't count."]}, "run_times": {"this_property": ["r²SCAN+rVV10 single point with electric field gradients, 2 runs (14 atoms): 20 s (216 k-points) and 28 s (480 k-points) on 16 vCPUs (AMD EPYC).", "r²SCAN+rVV10 single point (14 atoms, 216 k-points): 27 s on 16 vCPUs (AMD EPYC).", "Together these used 20 vCPU-minutes."]}}